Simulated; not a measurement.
{"formula": "Sc4PS2", "space_group": "Cmcm", "property": "Bader charges", "method": {"name": "r²SCAN, with Bader's analysis of the density", "program": "our DFT code", "known_error": "In our tests on over 100 crystals, our DFT code's and VASP's mean charges of an element differed by 0.01 e in the median, and by about 0.3 e at most, in perchlorates, where our DFT code's match a calculation with all the electrons."}, "notes": ["Sites are numbered by element in the order of the structure's list, and are given only where an element's atoms differ by 0.05 e or more.", "A Bader charge is not an oxidation state: in a salt it's usually smaller, and in an alloy it also counts how the atoms share the space.", "Our own script averages the atoms' charges, and gives any maximum of the density on a bond between two like atoms of a non-metal or metalloid to those atoms.", "Electrons between the atoms, as in an electride, count as an atom's unless the density has a maximum there."], "values": {"mean_charges_e": {"Sc": 1.42, "P": -2.12, "S": -1.77}, "charges_of_unlike_sites_e": {"Sc1": 1.54, "Sc2": 1.46, "Sc3": 1.33}, "mean_basin_volumes_Å3": {"Sc": 12.7, "P": 30.5, "S": 24.8}}, "structure": {"cell": {"a": 3.643, "b": 11.894, "c": 12.075}, "sites": [["Sc", "4a", 0, 0, 0], ["Sc", "4c", 0, 0.4497, 0.25], ["Sc", "8f", 0, 0.2751, 0.6238], ["P", "4c", 0, 0.1064, 0.25], ["S", "8f", 0, 0.3635, 0.0628]], "relaxed_in": "r²SCAN", "starting_structure": "a calculated one from the Alexandria database"}, "ground_state": {"method": "r²SCAN", "program": "our DFT code", "energy_above_hull_meV_per_atom": 43, "magnetic_order": "none"}, "run_times": {"this_property": ["Our DFT code, r²SCAN single point with Bader charges (14 atoms, 324 k-points): 12 s on 16 vCPUs (AMD EPYC)."]}}